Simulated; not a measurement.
{"formula": "Ag2CdGeO4", "space_group": "I-4", "property": "phonon spectrum", "method": {"name": "harmonic phonons by finite displacements in r²SCAN", "program": "Our DFT code for the forces and phonopy 4.13 for the interpolation, with our own scripts for the force constants and sums", "known_error": "In our tests of r²SCAN, 11 of 136 crystals with a measured structure had an imaginary mode, and in 7 crystals whose lowest mode was at 20i to 73i cm⁻¹, VASP's lay within 9 cm⁻¹ of it."}, "notes": ["The force constants are from frozen waves at 4 distinct wavevectors, on a superlattice that is at least 10 Å across.", "The electrons are smeared by 0.15 eV, which weakens any anomaly that comes from the Fermi surface.", "The zone's boundary is listed only where a wave doubles the cell.", "In a metal an imaginary mode can depend on the functional: in our test on a compound without moments, one of about 70i cm⁻¹ in r²SCAN was a real 75 in PBEsol.", "The k-points can move a metal's low modes far: in our tests a denser mesh raised one by half in one metal, and made a large imaginary one real in another.", "The dispersion's lines are in the reciprocal axes of the conventional cell, and run from Γ up to the wave that doubles the primitive cell. A point with * is interpolated, which is least sure for the lowest branches, and can make a real mode imaginary.", "A negative frequency is an imaginary one.", "Wavevectors q are in the reciprocal axes of the conventional cell.", "The remaining notes are on the crystal's structure and ground state.", "r²SCAN puts Cu's and Ag's filled d levels too high, so such a compound's gap is typically 0.8 to 1.5 eV too narrow, and can close."], "caution": "Some of these results are doubtful; see the notes after them.", "values": {"has_imaginary_modes": true, "most_imaginary_frequency_cm-1": -80, "most_imaginary_at": "q = (0, 0, 1)", "highest_frequency_cm-1": 732, "optical_frequencies_at_gamma_cm-1": [29, 29, 37, 60, 83, 83, 136, 136, 155, 231, 231, 237, 296, 366, 398, 430, 430, 686, 695, 695, 722], "frequencies_at_zone_boundary_cm-1": {"q = (0, 0, 1)": [-80, -80, -19, 26, 26, 64, 65, 65, 81, 112, 112, 168, 236, 236, 237, 300, 304, 442, 442, 470, 701, 701, 723, 724], "q = (1/2, 1/2, 0)": [-72, -15, 18, 41, 47, 52, 59, 87, 104, 114, 158, 184, 187, 202, 269, 305, 373, 405, 436, 452, 685, 707, 714, 730], "q = (1/2, 0, 1/2)": [-44, 5, 26, 37, 47, 60, 66, 89, 105, 113, 134, 155, 190, 231, 256, 317, 348, 406, 442, 458, 691, 698, 722, 727]}, "dispersion_cm-1": {"(ζ, 0, 0)": {"ζ = 0": [0, 0, 0, 29, 29, 37, 60, 83, 83, 136, 136, 155, 231, 231, 237, 296, 366, 398, 430, 430, 686, 695, 695, 722], "ζ = 1/4*": [-18, 17, 25, 34, 39, 53, 69, 83, 88, 118, 130, 163, 210, 230, 253, 296, 380, 389, 426, 444, 687, 695, 702, 724], "ζ = 1/2*": [-59, 17, 24, 40, 45, 59, 68, 77, 99, 110, 130, 171, 191, 230, 278, 295, 347, 406, 429, 467, 692, 697, 713, 726], "ζ = 3/4*": [-78, -54, 8, 27, 34, 54, 68, 77, 89, 102, 119, 171, 218, 234, 279, 296, 298, 429, 438, 474, 698, 700, 721, 725], "ζ = 1": [-80, -80, -19, 26, 26, 64, 65, 65, 81, 112, 112, 168, 236, 236, 237, 300, 304, 442, 442, 470, 701, 701, 723, 724]}, "(ζ, ζ, 0)": {"ζ = 0": [0, 0, 0, 29, 29, 37, 60, 83, 83, 136, 136, 155, 231, 231, 237, 296, 366, 398, 430, 430, 686, 695, 695, 722], "ζ = 1/8*": [6, 18, 23, 27, 41, 48, 61, 79, 87, 127, 131, 161, 222, 227, 246, 296, 374, 395, 430, 434, 686, 696, 698, 723], "ζ = 1/4*": [-30, 10, 25, 33, 41, 54, 65, 89, 102, 112, 123, 171, 205, 221, 259, 298, 384, 392, 432, 444, 686, 699, 705, 726], "ζ = 3/8*": [-62, -12, 20, 38, 44, 55, 67, 85, 102, 116, 142, 179, 192, 210, 267, 303, 377, 401, 435, 450, 685, 704, 712, 728], "ζ = 1/2": [-72, -15, 18, 41, 47, 52, 59, 87, 104, 114, 158, 184, 187, 202, 269, 305, 373, 405, 436, 452, 685, 707, 714, 730]}, "(0, 0, ζ)": {"ζ = 0": [0, 0, 0, 29, 29, 37, 60, 83, 83, 136, 136, 155, 231, 231, 237, 296, 366, 398, 430, 430, 686, 695, 695, 722], "ζ = 1/4*": [14, 14, 27, 27, 31, 52, 73, 73, 80, 132, 132, 151, 233, 233, 242, 303, 334, 422, 432, 432, 690, 698, 698, 726], "ζ = 1/2*": [-34, -34, 25, 27, 27, 58, 58, 64, 114, 122, 122, 144, 234, 234, 257, 290, 314, 437, 437, 448, 701, 701, 701, 731], "ζ = 3/4*": [-69, -69, -2, 25, 25, 61, 63, 63, 100, 114, 114, 160, 235, 235, 251, 281, 316, 441, 441, 465, 701, 701, 714, 730], "ζ = 1": [-80, -80, -19, 26, 26, 64, 65, 65, 81, 112, 112, 168, 236, 236, 237, 300, 304, 442, 442, 470, 701, 701, 723, 724]}}, "density_of_states": {"bin_width_cm-1": 40, "percent_of_modes": [11, 13, 11, 5, 5, 6, 4, 5, 2, 2, 8, 4, 0, 0, 0, 0, 0, 12, 5], "percent_imaginary": 6.4}, "mean_frequency_cm-1": null, "zero_point_energy_meV_per_atom": null, "vibrational_entropy_J_per_K_mol_atoms": null, "isochoric_heat_capacity_J_per_K_mol_atoms": null}, "structure": {"cell": {"a": 5.94, "c": 6.317}, "sites": [["Ag", "2a", 0, 0, 0], ["Ag", "2c", 0, 0.5, 0.25], ["Cd", "2b", 0, 0, 0.5], ["Ge", "2d", 0, 0.5, 0.75], ["O", "8g", 0.1602, 0.3208, 0.5863]], "relaxed_in": "r²SCAN", "starting_structure": "a calculated one from the Alexandria database"}, "ground_state": {"method": "r²SCAN", "program": "our DFT code", "energy_above_hull_meV_per_atom": 72, "magnetic_order": "none"}, "notes_on_the_results": {"notes": ["The imaginary modes weren't calculated again with more k-points, although too few can make one where the bands are steep.", "There are imaginary modes at 3 of the 4 wavevectors that were calculated. The lowest calculated mode is 80i cm⁻¹ at the zone-boundary point q = (0, 0, 1). It has 87% of its kinetic energy on O. O moves furthest. So the crystal, as calculated, would distort at 0 K, unless zero-point motion prevents it. Heat can make such a structure stable, which harmonic phonons can't show.", "The sums over the modes don't count as values, since they need every mode to be real. With every imaginary mode, which is 6.4% of all, taken as a real one of the same size, the sums over the zone give a mean frequency of 265 cm⁻¹, a zero-point energy of 49.4 meV per atom, and at 298 K an entropy of 34.4 and a heat capacity of 20.7 J/(K·mol of atoms). The lowest gap in the spectrum runs from 475 to 685 cm⁻¹.", "It's calculated as a metal, without LO–TO splitting, so if the real crystal has a gap, the top of each band of modes may be too low."]}, "run_times": {"this_property": ["Our DFT code, r²SCAN single point (8 atoms, 864 k-points): 40 s on 4 vCPUs (AMD EPYC).", "Our DFT code, r²SCAN single point, 58 runs: from 20 s (8 atoms, 864 k-points) to 1.8 min (16 atoms, 432 k-points) on 16 vCPUs, summing to 37 min.", "phonopy, phonon spectrum and thermal properties from given force constants (8 atoms): 2 s on 4 vCPUs (AMD EPYC).", "phonopy, phonon density of states from given force constants (8 atoms): 2 s on 4 vCPUs (AMD EPYC).", "phonopy, phonon dispersion from given force constants (8 atoms): 1 s on 4 vCPUs (AMD EPYC).", "Together these used 9.9 vCPU-hours."]}}